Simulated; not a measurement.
{"formula": "TlI", "space_group": "Pm-3m", "property": "the optical frequencies, with the atoms that move in each", "method": {"name": "lattice dynamics at Γ, starting from the crystal as relaxed in vdW-DF2", "program": "VASP 6.6.1", "run_in": "vdW-DF2", "as_run": ["VASP calculated the vibrations at Γ from displacements in vdW-DF2, for the relaxed crystal."], "in_general": "The harmonic frequencies at the zone centre of the primitive cell are calculated in the ground state's own method and magnetic order, for a metal or an insulator. They leave out the longitudinal shift, anharmonicity and the rest of the zone, so they can't show that a crystal is stable. Against 15 or more crystals' measurements, r²SCAN's and HSE06's highest frequency was typically 2 or 3% off, more if soft. Our DFT code gives the force constants, or VASP the forces on displaced atoms, from which our own scripts take them. The scripts impose the crystal's symmetry and the acoustic sum rule, and find the modes."}, "notes": ["VASP calculated the vibrations at Γ from displacements in vdW-DF2, for the relaxed crystal."], "structure": {"cell": {"a": 4.411}, "sites": [["Tl", "1a", 0, 0, 0], ["I", "1b", 0.5, 0.5, 0.5]], "relaxed_in": "vdW-DF2", "starting_structure": "a calculated one from the Materials Project"}, "values": {"lowest_optical_vibration_at_Γ_in_cm⁻¹": 23, "highest_vibration_at_Γ_without_the_longitudinal_shift_in_cm⁻¹": 23}, "notes_on_the_results": {"notes": ["Optical vibrations at Γ in cm⁻¹: 23 (×3). Its kinetic energy is 62% I and 38% Tl. In a polar crystal these are the transverse frequencies.", "Each element's frequency in cm⁻¹, if one of its atoms moved in every primitive cell, all in step, with the other atoms held, as a root mean square over sites and directions: Tl 15 and I 18. The root mean square of all the frequencies at Γ, with the three acoustic ones as zero, is 17 cm⁻¹."]}, "run_times": {"this_calculation": ["VASP, vdW-DF2 forces in one displaced cell for Γ phonons, 2 runs (2 atoms, 256 k-points): 25 to 32 s each on 16 vCPUs (Intel Xeon)."]}}